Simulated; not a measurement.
{"formula": "Ca2Sn", "space_group": "Fm-3m", "property": "Seebeck coefficient against doping and temperature", "of": {"carriers": "electrons"}, "method": {"name": "Boltzmann equation at a constant relaxation time, on r²SCAN's bands with spin–orbit coupling", "program": "The DFT code and BoltzTraP2 26.3.1", "known_error": "In our tests on 18 doped crystals with gaps under 1 eV in r²SCAN, it missed 76 measured coefficients by 24 μV/K in the median, and nine in ten by under 100."}, "notes": ["BoltzTraP2 interpolated the bands from 89 k-points that symmetry leaves distinct, and misses further points near the edges by about 1 meV.", "Each mass is that of one parabolic band with as many electrons and the same conductivity or Seebeck coefficient. Those are of the electrons alone, and count the undoped crystal's own among them.", "While one sign of carrier conducts, the coefficient depends on how the relaxation time changes with energy, and not on its length. The second set of values has scattering in proportion to the density of states, which in doped crystals missed measurements by more, nearly always falling short, and sometimes had the wrong sign.", "The highest power factor is sought among the dopings of 10¹⁷ to 10²¹ per cm³ that give the coefficient the carriers' own sign, and leave the Fermi level within 0.5 eV of the gap.", "Doping only moves the Fermi level in the static crystal's bands, which is crude at 10²¹ per cm³. Phonon drag and polarons are left out, and whether the crystal can be so doped or so heated isn't calculated.", "The remaining notes are on the crystal's structure and ground state.", "With spin–orbit coupling a gap in r²SCAN is usually too narrow, so it needn't be nearer the real one than the gap without."], "caution": "Some of these results are doubtful; see the notes after them.", "structure": {"cell": {"a": 7.544}, "sites": [["Ca", "8c", 0.25, 0.25, 0.25], ["Sn", "4a", 0, 0, 0]], "relaxed_in": "r²SCAN", "starting_structure": "a calculated one from the Alexandria database"}, "values": {"net_doping_per_cm3": [1e+18, 1e+19, 1e+20, 1e+21], "seebeck_coefficient_microvolt_per_K": {"300 K": [-482, -287, -118, -34], "600 K": [-572, -382, -196, -68], "900 K": [-395, -411, -250, -97]}, "seebeck_coefficient_with_scattering_by_density_of_states_microvolt_per_K": {"300 K": [-425, -232, -75, -12], "600 K": [-516, -321, -139, -25], "900 K": [-435, -363, -186, -42]}, "conductivity_over_relaxation_time_1e18_per_ohm_m_s": {"300 K": [0.06, 0.6, 5.5, 42], "600 K": [0.055, 0.54, 5.1, 40], "900 K": [0.24, 0.56, 4.7, 38]}, "undoped_seebeck_coefficient_microvolt_per_K": {"600 K": -531, "900 K": -376}, "undoped_seebeck_coefficient_with_scattering_by_density_of_states_microvolt_per_K": {"600 K": -665, "900 K": -443}, "undoped_conductivity_over_relaxation_time_1e18_per_ohm_m_s": {"600 K": 0.0092, "900 K": 0.22}, "undoped_carriers_of_each_sign_per_cm3": {"600 K": 1.5e+17, "900 K": 4e+18}, "fermi_level_above_the_conduction_band_bottom_eV": {"300 K": [-0.08, -0.02, 0.07, 0.31], "600 K": [-0.22, -0.1, 0.04, 0.3], "900 K": [-0.27, -0.19, -0.01, 0.28]}, "conductivity_mass_in_electron_masses": {"300 K": [0.47, 0.47, 0.51, 0.68], "600 K": [0.52, 0.53, 0.55, 0.7], "900 K": [0.58, 0.58, 0.6, 0.73]}, "seebeck_mass_in_electron_masses": {"300 K": [0.91, 0.92, 0.95, 1.2], "600 K": [0.97, 0.98, 1.0, 1.2], "900 K": [1.0, 1.0, 1.1, 1.2]}, "highest_power_factor_over_relaxation_time_1e10_W_per_m_K2_s": {"300 K": 7.8, "600 K": 22, "900 K": 39}, "doping_at_that_power_factor_per_cm3": {"300 K": 8e+19, "600 K": 3e+20, "900 K": 5e+20}, "seebeck_coefficient_at_that_power_factor_microvolt_per_K": {"300 K": -135, "600 K": -130, "900 K": -138}, "gap_of_these_bands_eV": 0.79}, "ground_state": {"method": "r²SCAN", "program": "dft", "energy_above_hull_meV_per_atom": 12, "magnetic_order": "none"}, "notes_on_the_results": {"notes": ["The undoped crystal's own electrons and holes change the coefficient by 10 μV/K or more up to 10¹⁹ per cm³ at 900 K, and the second set's often at heavier doping and lower temperature too. Those values hang on the gap, and on giving electrons and holes the same relaxation time. r²SCAN usually makes a gap too narrow. HSE06 gives these bands a gap of 0.93 eV.", "The bands have a gap of 0.79 eV, against a gap of 0.89 eV without spin–orbit coupling.", "Within 0.3 eV of their bottom, the conduction bands have minima at X (3 valleys). Valleys with a barrier of under 15 meV between them count as one.", "The undoped values hang on the gap, and the coefficient above all on the assumption that electrons and holes have the same relaxation time. At 300 K the gap is too wide for the sums to give them.", "The remaining notes are on the crystal's structure and ground state.", "The crystal lies 12 meV per atom above another structure of this formula, one from the Materials Project in space group Pnma.", "At its size, the gap in r²SCAN is typically 20 to 40% too narrow, by our tests, and can be under half the real one."]}, "run_times": {"this_property": ["r²SCAN+SOC single point with band energies, 3 runs (3 atoms, 6×6×6 k-mesh): from 7 s (bands at 15 k-points) to 19 s (bands at 90 k-points) on 4 vCPUs (Intel Xeon), summing to 40 s.", "BoltzTraP2, band interpolation and Boltzmann transport (3 atoms, 5 bands, 89 irreducible k-points): 5 s on 4 vCPUs (Intel Xeon).", "BoltzTraP2, band interpolation and search for valleys (3 atoms, 5 bands, 89 irreducible k-points): 3 s on 4 vCPUs (Intel Xeon).", "Together these used 3.2 vCPU-minutes."]}}